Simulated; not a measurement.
{"formula": "AgZnIrF6", "space_group": "P-31c", "property": "band gap", "method": {"name": "HSE06, without phonons or spin–orbit coupling, but for the values that name the coupling", "program": "dft", "known_error": "We have no test on such crystals, and in our tests on nine compounds of Pd, Pt or Ir without moments, none an oxide, fluoride or chloride, HSE06 missed the measured gap by 0.3 eV on average, either way."}, "notes": ["If this gap lies between the filled and the empty d levels of Ir, excitations within that shell can absorb light far below it.", "The change that spin–orbit coupling makes to the gap is from HSE06 made self-consistent with it."], "values": {"band_gap_eV": 3.56, "gap_type": "direct", "valence_top_at": "Γ", "conduction_bottom_at": "Γ", "least_direct_gap_eV": 3.56, "band_gap_with_spin_orbit_eV": 3.22, "least_direct_gap_with_spin_orbit_eV": 3.22}, "structure": {"cell": {"a": 5.398, "c": 10.194}, "sites": [["Ag", "2b", 0, 0, 0], ["Zn", "2c", "1/3", "2/3", 0.25], ["Ir", "2d", "2/3", "1/3", 0.25], ["F", "12i", 0.0036, 0.359, 0.6471]], "relaxed_in": "r²SCAN", "starting_structure": "a calculated one from the Alexandria database"}, "ground_state": {"method": "r²SCAN", "program": "dft", "energy_above_hull_meV_per_atom": 48, "band_gap_eV": 2.04, "band_gap_with_spin_orbit_eV": 1.73, "magnetic_order": "none"}, "run_times": {"this_property": ["HSE06 single point with band energies (18 atoms, 48 k-points, bands at 2 k-points): 27 s on 16 vCPUs (AMD EPYC).", "HSE06 single point (18 atoms, 18 k-points): 9 s on 16 vCPUs (AMD EPYC).", "HSE06+SOC single point (18 atoms, 18 k-points): 71 s on 16 vCPUs (AMD EPYC).", "Together these used 29 vCPU-minutes."]}}